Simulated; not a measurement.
{"molecule": "SiH3Br", "what": "The cross section and rate for the ionisation of bromosilane by electrons, with its polarisability, in the gas", "formula": "H3BrSi", "about": "Each species is calculated as one molecule in vacuum, in its lowest form found. Molecules are chosen to fill series, and some have never been made.", "series": ["The ions of MH3Br, in the gas", "The ions of SiBrX3, in the gas", "The ions of SiH3X, in the gas", "The ions of SiHₙBr, in the gas", "The ions of SiH₄₋ₙBrₙ, in the gas"], "method": {"structure": "The lowest form found of the neutral, a singlet, from starts that the learned potential OrbMol-v2 proposed. It was relaxed in ωB97X-D3(BJ), in PySCF.", "cross_section": "The binary-encounter-Bethe (BEB) model of Kim and Rudd (Phys. Rev. A 50, 3954), a formula with no fitted constant, on the binding and kinetic energies of Hartree–Fock orbitals from PySCF 2.15.1. Those are in def2-TZVP. The level with the largest share (95%) of the orbital that ωB97X-D3(BJ)'s ion lacks is moved to ωB97M-V's vertical ionisation energy, as is any that lies above that, and the others keep Hartree–Fock's energies, which are often too deep. The rates depend strongly on those levels, so they're rougher than the peak. It's the total over all the ions that a collision gives, but leaves out excitation followed by autoionisation. Orbitals of like energies are listed together. Atoms beyond Ne have that basis uncontracted, and SBKJC core potentials, after Huo and Kim (Chem. Phys. Lett. 319, 576). Ionisation from those cores is left out.", "on_G₀W₀'s_levels": "The same sum, on ωB97X-D3(BJ)'s orbitals in that basis, with their binding energies from PySCF's G₀W₀ (density-fitted, by analytic continuation), and with no level moved. Each estimates a band of the photoelectron spectrum, without spin–orbit coupling, though beyond about 20 eV a real band often breaks up into satellites. Levels that DFT puts deeper than 40 eV only keep DFT's energies, and are marked so. A level's make-up is Löwdin's, in the free atoms' orbitals.", "dipole_and_polarisability": "ωB97M-V without its VV10 term, in PySCF, with all electrons in x2c-TZVPPall and diffuse functions. The polarisability is the electronic part alone, from the dipole in small static fields."}, "checks_against_measurements": ["On 13 measured peak cross sections of main-group molecules (etchants, CO2 and halides of Si, Ga, Ge and Sn), BEB on Hartree–Fock's levels is off by a mean of 1.54 Å² (20.6%), and it misses the limits that were set beforehand (20% in values, 50% in their differences, and 85% of those with the right sign). Its mean signed error is -9.8%, and its largest is 3.71 Å². Its differences between related molecules are 38% off, and 10 of the 11 that are clearly not zero have the right sign. On those 13, BEB on G₀W₀'s levels is off by 22.7%, and misses the limits too. On 7 more (alcohols, oxides of nitrogen and C2H2), which are too few to judge, the two are off by 12.5% and 20.6%, or 16.1% and 19.5% with a rough value for SiMe4.", "The rates, and the cross sections away from the peak, aren't checked.", "On 240 measured photoelectron bands up to 20 eV, of 50 small closed-shell molecules with no metal (matched in order), G₀W₀ is off by a mean of 0.24 eV (1.6%) and at most 1.0 eV, which passes the limit of 3% that was set beforehand. On 58 measured first bands of closed shells, many with heavy atoms, G₀W₀ is off by a mean of 0.15 eV (1.3%) and at most 0.5 eV, which passes the limit of 3% that was set beforehand. Radicals' aren't checked.", "On 16 measured polarisabilities (of hydrides, halides, three metallocenes and OsO4), ωB97M-V is off by a mean of 0.31 Å³ (3.6%), which passes the limit of 6% that was set beforehand, as do its trends. Its mean signed error is -2.2%, and its largest is 0.93 Å³. Its differences between related molecules are 11% off, and 23 of the 23 that are clearly not zero have the right sign."], "vertical_ionisation_energy_eV": {"ωB97M-V": 10.78, "PBE0-D3(BJ)": 10.69, "r²SCAN-D4": 10.64, "B2GP-PLYP-D3(BJ)": 10.82, "CCSD(T)": 10.9}, "Hartree–Fock_orbitals_[binding_eV,kinetic_eV,electrons]": [[11.4, 18.2, 4, "moved to the ionisation energy"], [13.4, 17.7, 2], [14.1, 14.2, 4], [19.8, 10.1, 2], [28.3, 12.6, 2]], "BEB_cross_section_Å²": {"12 eV": 0.363, "15 eV": 1.5, "20 eV": 3.73, "30 eV": 6.52, "50 eV": 8.3, "70 eV": 8.37, "100 eV": 7.79, "200 eV": 5.76, "500 eV": 3.2, "1000 eV": 1.89}, "its_peak": {"eV": 61, "Å²": 8.43}, "BEB_rate_coefficient_for_Maxwellian_electrons_m³_per_s": {"kT = 2 eV": {"value": 2.2e-16, "with_the_methods'_highest_and_lowest_ionisation_energies": [2.1e-16, 2.4e-16]}, "kT = 3 eV": {"value": 1.9e-15, "with_the_methods'_highest_and_lowest_ionisation_energies": [1.9e-15, 2e-15]}, "kT = 5 eV": {"value": 1.3e-14, "with_the_methods'_highest_and_lowest_ionisation_energies": [1.3e-14, 1.3e-14]}, "kT = 10 eV": {"value": 6.5e-14, "with_the_methods'_highest_and_lowest_ionisation_energies": [6.4e-14, 6.7e-14]}}, "on_G₀W₀'s_levels": {"G₀W₀_levels_[binding_eV,kinetic_eV,electrons,make-up]": [[11.0, 18.4, 4, "85% Br 4p"], [13.0, 17.7, 2, "66% Br 4p"], [13.6, 14.2, 4, "47% H 1s, 38% Si 3p"], [18.5, 10.2, 2, "44% Si 3s, 38% H 1s"], [24.5, 12.7, 2, "83% Br 4s"]], "BEB_cross_section_Å²": {"12 eV": 0.273, "15 eV": 1.54, "20 eV": 3.88, "30 eV": 6.82, "50 eV": 8.65, "70 eV": 8.7, "100 eV": 8.08, "200 eV": 5.96, "500 eV": 3.3, "1000 eV": 1.95}, "its_peak": {"eV": 60, "Å²": 8.77}, "BEB_rate_coefficient_for_Maxwellian_electrons_m³_per_s": {"kT = 2 eV": 2.1e-16, "kT = 3 eV": 1.9e-15, "kT = 5 eV": 1.3e-14, "kT = 10 eV": 6.8e-14}, "agreement": "Its first level, at 11.02 eV, is 1% above ωB97M-V's vertical ionisation energy without its spin–orbit shift. Its peak is 4% above that on Hartree–Fock's levels, and its rate at kT = 3 eV is 1% below theirs."}, "in_ωB97M-V": {"dipole_moment_D": 1.29, "mean_polarisability_Å³": 7.42}, "atoms_in_ωB97X-D3(BJ)_Å": "Si 0.000 0.000 0.000; H -0.190 -1.025 -1.046; H -1.286 0.642 0.339; H 0.619 -0.592 1.203; Br 1.365 1.554 -0.790", "run_times": ["ωB97X-D3(BJ) relaxations of a neutral species, with its vibrations, and its single points in four functionals and with spin–orbit coupling, and its ions at that structure, its Hartree–Fock orbitals and its dipole in small fields, in PySCF (5 atoms): 78 s on 4 vCPUs (AMD EPYC).", "ωB97X-D3(BJ) single points of a neutral and its cation, with the neutral's Hartree–Fock orbitals and G0W0 levels, in PySCF (5 atoms): 15 s on 4 vCPUs (AMD EPYC)."]}